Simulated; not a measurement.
{"formula": "LaFe2P2", "space_group": "I4/mmm", "property": "magnetic moments under pressure", "method": {"name": "r²SCAN, from cells of slightly less and more volume with the shape and atoms relaxed, at 0 K", "program": "dft", "known_error": "In our tests of r²SCAN on three strongly magnetic metals, the net moment's fall with pressure was within 12% of the measured one in two of them, but three times too small in YFe₂, and in 29 crystals whose d ln m/d ln V was 1 or more, another meta-GGA found no magnetic order in half, and typically differed by a factor of two in the rest."}, "notes": ["The remaining notes are on the crystal's structure and ground state.", "r²SCAN puts the magnetic metals Cr, Fe and Co too low in energy beside many of their compounds, so one that has been made can seem unstable, most of all where that element is among its competing phases.", "In square sheets of Fe in tetrahedra, r²SCAN gives moments that are too large, and often a gap. Real crystals with such sheets are mostly metals, with smaller moments or, as in FeSe and LiFeAs, no magnetic order.", "r²SCAN can give a metal moments that are too large, or that the real one lacks, and can choose the wrong order."], "caution": "The crystal's structure or ground state is in some doubt; see the notes after the results.", "structure": {"cell": {"a": 3.807, "c": 11.661}, "sites": [["La", "2a", 0, 0, 0], ["Fe", "4d", 0, 0.5, 0.25], ["P", "4e", 0, 0, 0.3578]], "relaxed_in": "r²SCAN", "starting_structure": "a calculated one from the Materials Project"}, "values": {"log_moment_slope_with_log_volume": 1.35, "hydrostatic_bulk_modulus_GPa": 93.7}, "ground_state": {"method": "r²SCAN", "program": "dft", "energy_above_hull_meV_per_atom": 7, "magnetic_order": "antiferromagnetic"}, "notes_on_the_results": {"notes": ["With 2% less and more volume (steps of 0.02 in ln V), and the shape and atoms relaxed, in the same magnetic order, the pressure changes by +1.94 and −1.81 GPa, which is a bulk modulus of 93.7 GPa. Each 1% of volume changes a by 0.24% and c by 0.52%.", "The integral of the spin density's size, which is 1.08 μB per atom, changes by −2.80% when squeezed and by +2.58% when stretched, so d ln m/d ln V is 1.35.", "The remaining notes are on the crystal's structure and ground state.", "In its magnetic order, a distortion strains the crystal by up to 1.5%, which is averaged out in the structure that is given."]}, "run_times": {"this_property": ["r²SCAN relaxation in a fixed cell, 8 runs (10 atoms, 640 k-points, spin-polarised): from 9 s (1 step) to 25 s (3 steps) on 16 vCPUs, summing to 2.2 min."]}}